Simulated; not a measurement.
{"material": "amorphous SiO₂/largely crystalline HfO₂ with an oxide layer of 75% Ti and 25% Mg", "family": "dipole layers between amorphous silica and largely crystalline hafnia", "design": {"dopant": "Mg", "codopant": "Ti", "share": 75}, "added_cations_1e14_per_cm2": {"Mg": 1.81, "Ti": 5.44}, "method": "Learned potentials made this structure. NEP89 quenched the two films, and PET-MAD relaxed them, and then, with every mass set to 25 u, melted the middle of the stack at 5000 K, held it at 3200 K for 4.5 ps, cooled it to 1400 K in 9 ps and then to 100 K, and relaxed it. r²SCAN at 500 eV (PAW, Γ point, dipole correction) then relaxed it for up to 12 steps, towards 0.12 eV/Å. Atoms tagged 0 stayed where the potentials put them, and those tagged 2 moved as one body. The undoped stacks' and crystalline oxides' values were calculated beforehand in the DFT code, with the same PAW files. A threshold shift is the vacuum step of a blank, which is the same stack with a layer of HfO₂, less this stack's.", "check_against_measurements": "This method missed its check: for six elements, differences between mean shifts were 0.32 V off, where 0.25 was allowed and predicting no change gives 0.44. That supports a large change's direction, and not its size. The other quantities are unchecked. Measured with Ti alone, in other stacks: about +0.25 V for 1 nm of its oxide (Maeng et al., Applied Physics Letters 96, 082905, 2010).", "limits": "There is no silicon channel, gate metal or fixed charge, and the layer was put at the interface by hand. The potentials have no explicit long-range electrostatics. PET-MAD's energies favour large dipoles more than r²SCAN's do, so it probably exaggerates differences between layers. The slab's free faces can set its gap. The melt's height is fixed by an assumed volume for each oxide, which the added thickness mostly repeats.", "note": "This is one small glass. Its step scatters from glass to glass by 0.6 to 1.2 V, depending on the layer, so only the mean of many is a prediction. A state's shares are as the DFT code divides it among the atoms, and another division would give other shares.", "zero_of_the_shifts": "The blank only adds HfO₂ to HfO₂, which should shift nothing, yet its vacuum step lies 0.26 ± 0.05 V from that of the stack with no layer, for an unknown cause. So the zero of these shifts is unsure by about that much, and those from the blank were mostly more negative than the measured ones. This layer's mean shift is negative from the blank and positive from the stack with no layer, so the calculation doesn't show which way it moves a threshold.", "threshold_shift_of_all_cells_V": {"mean": -0.209, "standard_error": 0.064, "cells": 125, "mean_from_the_stack_with_no_layer": 0.057}, "r2SCAN": {"vacuum_step_hafnia_less_silica_eV": -1.266, "slab_gap_eV": 3.264, "highest_filled_state_shares": {"O": 0.94, "Si": 0.01, "Hf": 0.02, "Ti": 0.02, "Mg": 0.01}, "lowest_empty_state_shares": {"O": 0.18, "Si": 0.0, "Hf": 0.02, "Ti": 0.79, "Mg": 0.0}, "threshold_shift_V": -0.353, "largest_force_left_eV_per_angstrom": 0.067, "dopants": {"Mg": {"effective_coordination_number": 4.28, "oxygen_bond_angstrom": 1.983, "share_of_its_oxygens_on_Si": 0.57, "share_of_its_oxygens_on_Hf": 0.29}, "Ti": {"effective_coordination_number": 4.5, "oxygen_bond_angstrom": 1.891, "share_of_its_oxygens_on_Si": 0.39, "share_of_its_oxygens_on_Hf": 0.43}}, "Si_O_Si_bridges": 41, "oxygens_on_one_Si": 14, "O_O_bonds": 0}, "structure_from_the_learned_potentials": {"cell_angstrom": [10.5, 10.5, 29.0], "elements": "O O O O O O Si Si O Si Si O Si Si O O O Si O O O O O Si O Si O O O O O O Si O O Si Si Si O Si O O O O Si O O O Si O O Si Si Si O Si O O O Si O Si O O O Si O O O Si O O O Hf O Hf O O Hf O O O O O Hf Hf O O O O O O Hf O Hf O O O O Hf O O O O O O Hf Hf Hf Hf O O Hf O O O Hf Hf O O O Hf O O O Hf Hf Hf O Hf O O O Hf Hf O O Hf O O O O O Hf O O O O Ti Ti Ti O O Mg Ti O O O Mg O Ti O O O O Ti", "tags": "0100101101011100000011111000011001011101100101010000111000100011111111112112211222121222121121121111222111121211222221222121222221211211121121111111111111111111111111", "positions_angstrom": [[6.141, 8.973, 7.537], [8.229, 3.633, 10.983], [9.391, 1.949, 9.297], [10.166, 5.298, 6.491], [0.908, 7.764, 10.125], [6.963, 2.756, 8.649], [8.36, 3.221, 9.42], [5.559, 7.426, 12.405], [1.742, 6.793, 5.719], [4.416, 9.875, 10.806], [8.683, 5.002, 7.097], [8.435, 0.389, 11.34], [6.898, 3.612, 11.909], [5.612, 1.911, 16.187], [5.403, 3.307, 6.692], [3.148, 7.397, 7.896], [1.824, 9.548, 8.22], [3.17, 6.574, 6.491], [3.683, 3.306, 8.669], [4.172, 9.455, 9.286], [5.68, 0.402, 10.941], [10.303, 2.937, 15.801], [5.736, 3.937, 10.853], [2.92, 3.629, 10.179], [5.695, 6.502, 11.067], [0.199, 6.823, 6.241], [8.494, 9.266, 6.813], [4.538, 7.1, 5.763], [6.724, 8.22, 5.242], [3.173, 2.327, 11.088], [10.462, 4.182, 13.091], [7.877, 6.436, 6.876], [0.592, 8.653, 8.807], [1.42, 4.01, 10.839], [10.077, 9.801, 9.29], [9.007, 0.413, 9.782], [0.547, 7.57, 11.698], [6.91, 0.627, 11.964], [7.638, 0.006, 9.051], [6.664, 4.417, 14.826], [6.722, 10.273, 13.34], [3.407, 5.007, 6.743], [8.854, 4.558, 8.67], [1.382, 6.289, 12.259], [5.357, 8.448, 6.18], [6.238, 5.717, 15.641], [4.016, 9.436, 6.522], [3.351, 1.23, 13.466], [8.147, 7.855, 6.031], [7.968, 3.675, 6.412], [6.979, 1.038, 6.704], [7.304, 10.127, 7.525], [2.525, 1.177, 12.085], [5.129, 5.294, 10.208], [9.46, 7.226, 11.909], [4.506, 4.257, 7.658], [0.11, 7.644, 7.643], [5.345, 5.358, 8.572], [6.782, 4.591, 13.198], [3.329, 9.028, 7.97], [9.567, 7.525, 5.263], [6.842, 2.643, 7.04], [6.784, 2.136, 12.516], [1.265, 10.235, 14.915], [2.959, 10.35, 11.277], [8.619, 7.402, 13.287], [3.553, 5.103, 10.488], [5.548, 3.214, 15.108], [8.827, 6.126, 14.258], [1.34, 4.669, 12.346], [7.078, 7.618, 12.898], [0.943, 1.102, 12.458], [10.356, 3.584, 23.756], [3.281, 9.241, 18.129], [4.831, 8.712, 11.811], [10.355, 10.274, 22.231], [5.105, 9.156, 21.944], [5.268, 7.686, 17.846], [5.062, 6.538, 19.59], [5.104, 6.434, 21.745], [5.106, 3.904, 21.935], [6.853, 3.585, 23.754], [5.079, 4.96, 18.261], [8.605, 9.16, 21.938], [5.177, 1.306, 19.58], [6.855, 5.023, 22.225], [10.357, 6.39, 23.696], [10.353, 1.141, 23.708], [6.856, 5.301, 20.113], [1.604, 9.154, 21.939], [10.355, 5.289, 20.124], [3.271, 5.302, 20.041], [1.604, 7.682, 23.328], [3.369, 0.096, 20.087], [3.098, 4.11, 18.219], [8.606, 3.909, 21.942], [1.492, 8.091, 18.012], [3.409, 7.812, 19.642], [8.676, 8.278, 18.109], [6.764, 9.066, 18.203], [5.112, 1.183, 21.747], [8.605, 6.437, 21.742], [3.352, 8.83, 23.758], [7.045, 0.008, 19.862], [5.106, 10.336, 18.21], [10.27, 2.659, 19.997], [6.951, 4.058, 18.519], [1.605, 2.435, 23.333], [8.628, 6.762, 19.636], [5.104, 7.684, 23.331], [1.407, 5.295, 18.2], [6.895, 2.585, 19.906], [10.357, 5.021, 22.225], [3.355, 6.388, 23.7], [1.609, 6.432, 21.742], [10.353, 8.832, 23.755], [3.355, 10.269, 22.23], [10.429, 9.323, 18.432], [6.854, 6.391, 23.699], [6.855, 8.833, 23.757], [8.606, 1.189, 21.747], [1.679, 1.433, 19.622], [1.607, 3.902, 21.938], [3.354, 6.397, 16.076], [3.356, 3.582, 23.755], [3.356, 5.02, 22.225], [8.604, 7.687, 23.327], [5.106, 2.437, 23.329], [3.357, 1.14, 23.7], [8.655, 1.413, 19.572], [1.601, 1.182, 21.75], [6.803, 7.768, 19.78], [1.675, 0.083, 18.126], [6.855, 10.275, 22.232], [5.04, 7.415, 15.71], [9.158, 0.44, 17.729], [0.604, 5.522, 15.492], [8.605, 2.436, 23.334], [9.178, 0.674, 14.799], [10.352, 0.07, 20.061], [6.859, 1.142, 23.707], [1.364, 2.9, 18.239], [4.727, 7.101, 13.742], [1.598, 6.734, 19.607], [2.945, 3.805, 16.171], [9.015, 8.825, 14.047], [2.532, 4.33, 13.498], [5.718, 2.482, 17.712], [10.352, 4.025, 18.704], [2.351, 5.236, 15.236], [8.966, 1.922, 16.228], [8.046, 3.726, 15.392], [8.671, 5.277, 18.258], [3.595, 2.761, 14.57], [0.184, 10.28, 13.624], [3.529, 2.539, 19.445], [10.366, 7.853, 19.929], [6.741, 8.877, 16.01], [3.186, 10.425, 14.974], [0.825, 8.873, 12.581], [7.666, 9.993, 14.825], [4.193, 1.285, 15.909], [3.744, 9.002, 16.17], [8.671, 2.862, 18.024], [7.004, 1.108, 15.93], [9.77, 4.585, 14.712]]}, "structure_after_r2SCAN": {"cell_angstrom": [10.5, 10.5, 29.0], "elements": "O O O O O O Si Si O Si Si O Si Si O O O Si O O O O O Si O Si O O O O O O Si O O Si Si Si O Si O O O O Si O O O Si O O Si Si Si O Si O O O Si O Si O O O Si O O O Si O O O Hf O Hf O O Hf O O O O O Hf Hf O O O O O O Hf O Hf O O O O Hf O O O O O O Hf Hf Hf Hf O O Hf O O O Hf Hf O O O Hf O O O Hf Hf Hf O Hf O O O Hf Hf O O Hf O O O O O Hf O O O O Ti Ti Ti O O Mg Ti O O O Mg O Ti O O O O Ti", "tags": "0100101101011100000011111000011001011101100101010000111000100011111111112112211222121222121121121111222111121211222221222121222221211211121121111111111111111111111111", "positions_angstrom": [[6.141, 8.973, 7.537], [8.348, 3.606, 10.951], [9.391, 1.949, 9.297], [10.166, 5.298, 6.491], [0.948, 7.76, 10.086], [6.963, 2.756, 8.649], [8.379, 3.21, 9.391], [5.602, 7.333, 12.418], [1.742, 6.793, 5.719], [4.467, 9.814, 10.82], [8.683, 5.002, 7.097], [8.455, 0.411, 11.32], [7.039, 3.638, 11.869], [5.959, 2.122, 15.96], [5.403, 3.307, 6.692], [3.148, 7.397, 7.896], [1.824, 9.548, 8.22], [3.17, 6.574, 6.491], [3.683, 3.306, 8.669], [4.172, 9.455, 9.286], [5.708, 0.369, 10.926], [10.746, 3.178, 15.605], [5.838, 3.941, 10.85], [2.968, 3.629, 10.145], [5.825, 6.482, 11.053], [0.199, 6.823, 6.241], [8.494, 9.266, 6.813], [4.538, 7.1, 5.763], [6.724, 8.22, 5.242], [3.203, 2.298, 11.003], [10.678, 4.253, 13.017], [7.877, 6.436, 6.876], [0.592, 8.653, 8.807], [1.473, 4.045, 10.715], [10.077, 9.801, 9.29], [9.013, 0.416, 9.769], [0.594, 7.592, 11.651], [6.937, 0.66, 11.927], [7.638, 0.006, 9.051], [7.063, 4.586, 14.684], [6.774, 10.299, 13.291], [3.407, 5.007, 6.743], [8.854, 4.558, 8.67], [1.483, 6.338, 12.146], [5.357, 8.448, 6.18], [6.662, 5.899, 15.489], [4.016, 9.436, 6.522], [3.453, 1.336, 13.401], [8.147, 7.855, 6.031], [7.968, 3.675, 6.412], [6.979, 1.038, 6.704], [7.304, 10.127, 7.525], [2.611, 1.184, 12.046], [5.207, 5.28, 10.207], [9.482, 7.312, 11.838], [4.506, 4.257, 7.658], [0.11, 7.644, 7.643], [5.345, 5.358, 8.572], [7.126, 4.722, 13.058], [3.329, 9.028, 7.97], [9.567, 7.525, 5.263], [6.842, 2.643, 7.04], [6.815, 2.173, 12.477], [1.439, 10.194, 14.929], [3.039, 10.304, 11.338], [8.714, 7.496, 13.261], [3.644, 5.078, 10.511], [5.923, 3.397, 14.876], [9.142, 6.305, 14.258], [1.531, 4.727, 12.218], [7.082, 7.583, 13.073], [1.037, 1.102, 12.417], [10.923, 3.89, 23.407], [3.851, 9.52, 17.904], [4.897, 8.644, 11.836], [10.921, 10.58, 21.881], [5.672, 9.462, 21.594], [5.738, 7.997, 17.62], [5.596, 6.795, 19.289], [5.671, 6.74, 21.395], [5.672, 4.21, 21.585], [7.42, 3.891, 23.404], [5.638, 5.229, 17.979], [9.171, 9.466, 21.589], [5.702, 1.648, 19.244], [7.422, 5.329, 21.875], [10.924, 6.696, 23.347], [10.919, 1.447, 23.358], [7.451, 5.594, 19.757], [2.171, 9.46, 21.59], [10.887, 5.588, 19.787], [3.798, 5.605, 19.677], [2.171, 7.988, 22.978], [3.916, 0.407, 19.74], [3.619, 4.483, 17.779], [9.172, 4.215, 21.592], [2.07, 8.393, 17.711], [3.947, 8.114, 19.401], [9.212, 8.566, 17.791], [7.314, 9.36, 17.983], [5.679, 1.489, 21.397], [9.172, 6.743, 21.392], [3.919, 9.136, 23.409], [7.602, 0.302, 19.564], [5.665, 10.636, 17.906], [10.856, 2.94, 19.649], [7.502, 4.341, 18.174], [2.172, 2.741, 22.983], [9.19, 7.037, 19.277], [5.671, 7.99, 22.981], [1.888, 5.595, 17.868], [7.434, 2.883, 19.583], [10.924, 5.327, 21.875], [3.922, 6.694, 23.35], [2.176, 6.738, 21.392], [10.92, 9.138, 23.406], [3.922, 10.575, 21.88], [10.986, 9.607, 18.069], [7.421, 6.697, 23.35], [7.422, 9.139, 23.407], [9.173, 1.495, 21.398], [2.243, 1.758, 19.247], [2.174, 4.208, 21.588], [3.874, 6.531, 16.2], [3.923, 3.888, 23.406], [3.923, 5.326, 21.876], [9.171, 7.993, 22.977], [5.673, 2.743, 22.98], [3.924, 1.446, 23.35], [9.204, 1.704, 19.266], [2.168, 1.488, 21.4], [7.354, 8.044, 19.488], [2.246, 0.39, 17.768], [7.422, 10.581, 21.882], [5.461, 7.601, 15.592], [9.631, 0.707, 17.408], [1.24, 5.789, 15.074], [9.172, 2.742, 22.984], [9.467, 0.851, 14.573], [10.909, 0.356, 19.698], [7.426, 1.448, 23.358], [1.922, 3.214, 17.856], [4.685, 6.839, 13.693], [2.141, 7.032, 19.276], [3.423, 4.153, 15.743], [9.152, 8.968, 13.879], [2.837, 4.41, 13.192], [6.195, 2.777, 17.43], [10.909, 4.314, 18.362], [3.017, 5.664, 14.815], [9.383, 2.143, 15.978], [8.435, 3.9, 15.269], [9.245, 5.556, 17.873], [3.911, 2.95, 14.283], [0.38, 10.274, 13.591], [4.06, 2.866, 19.053], [10.914, 8.151, 19.576], [7.166, 9.039, 15.85], [3.338, 10.667, 14.971], [0.959, 8.858, 12.543], [7.904, 10.213, 14.673], [4.507, 1.541, 15.747], [4.218, 9.21, 15.885], [9.194, 3.118, 17.742], [7.343, 1.296, 15.721], [10.236, 4.829, 14.645]]}, "run_times": ["melt and quench of 2 cells with the learned potential PET-MAD, 64 runs (166 atoms): 2,293 to 5,733 s each on 4 vCPUs (AMD EPYC, Intel Xeon).", "r²SCAN relaxation, 127 runs (166 atoms): 90 to 1,188 s each on 16 vCPUs (AMD EPYC, Intel Xeon).", "HSE06 single point, 4 runs (166 atoms): 429 to 590 s each on 16 vCPUs (AMD EPYC)."]}